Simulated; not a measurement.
{"title": "Infrared bands before and after a step. First ligand exchange, on α-cristobalite SiO₂(101) with 4.9 NH₂ per nm²: HfCl₄ binds at N–H and loses Cl as HCl", "sort": "first ligand exchange", "process": "Steps of this sort occur in a precursor's half-cycle of atomic layer deposition. These molecules and this surface are one of many combinations that were calculated for comparison, and need not be a working process.", "equation": "N–H* + HfCl₄ → N–HfCl₃* + HCl", "notation": "A star marks what is bound to the surface.", "surface": "α-cristobalite SiO₂(101) with 4.9 NH₂ per nm²", "molecules": ["HfCl₄, hafnium tetrachloride", "HCl, hydrogen chloride"], "series": [{"series": "on several surfaces: HfCl₄ binds at X–H and loses Cl as HCl", "what_changes": "the surface", "here": "α-cristobalite SiO₂(101) with 4.9 NH₂ per nm²"}, {"series": "on α-cristobalite SiO₂(101) with 4.9 NH₂ per nm²: MCl₄ binds at N–H and loses Cl as HCl", "what_changes": "the central atom M", "here": "Hf"}, {"series": "on α-cristobalite SiO₂(101) with 4.9 NH₂ per nm²: HfL₄ binds at N–H and loses L as HL", "what_changes": "the ligand L", "here": "Cl"}], "method": {"structures": "The slab was cut from the bulk crystal, with two sheets of tetrahedra. Its lowest layers are held at the bulk's places, and their cut bonds are capped with H. Its top was annealed with the learned potential PET-MAD-S 1.6, and r²SCAN+rVV10 then chose among several forms. The cell has r²SCAN+rVV10's own lattice constants. Its top sheet keeps the crystal's tilts. In r²SCAN+rVV10 another pattern of tilts is lower, by 9 meV for each NH₂. A learned potential (or in a few steps a rule) proposed the step's product, and r²SCAN+rVV10 in our DFT code relaxed it and the surface before the step. Lower forms may exist. The periodic cell is 12.86 by 12.86 Å at 99°, with about 10 Å of vacuum along z. For this record each method relaxed all but the 40 held atoms again, in that same cell, by our quasi-Newton optimiser on VASP's forces, to 0.015 eV/Å unless a doubt says otherwise.", "dft": "Plane-wave PAW DFT in VASP 6.6.1, with a cutoff of 520 eV, the Γ point alone, Gaussian smearing of 0.01 eV, a dipole correction, and no spin unless a note says so. A value is r²SCAN+rVV10's unless it names another method.", "vibrations": "Each method's force constants are from central differences of its forces, at ±0.03 Å, or ±0.015 Å for an H on C, N, O, F or another H. Only the atoms whose positions are listed move: the added and the reacting groups, some other groups whose bond to H the step stretches, shortens or turns, and some of the atoms that hold them. The others are held in place, and atoms that a translation of the slab relates share their constants.", "bands": "A band gathers nearby modes with one assignment, and gives their summed intensity and their mean wavenumber, weighted by the intensities of r²SCAN+rVV10's modes. Another method's modes, and those with every moving H replaced by D, are matched by overlap, and left out where that is poor. Modes under 300 cm⁻¹ aren't given, nor the slab's own, nor most that are dark because like groups move out of phase. A band's coupling is the kinetic energy that the held neighbours would have as free masses, as a share of its own. It's stated from 4%, where the band is less sure, and the band is left out from 8%, or from 30% for a ligand's own motion. Some that are given still lie among the slab's own phonons, and would mix with them.", "assignments": "Our code makes the assignments, by each bond's share of the potential energy and the bends' kinetic energies. Shares are rough for bends, and for bonds in a ring or a bridge, so a name with a share under half is unsure too. “On” lists a group's bonded neighbours, and a dash says nothing of a bond's order. Symmetric and antisymmetric compare a bridge's bonds to like atoms, and otherwise the like bonds of the atom that is named first. A group is called hydrogen-bonded if its H points towards a C, N, O or F within 2.2 Å, and weakly so within 2.6 Å. Those limits are 2.3 and 2.9 Å for a heavier chalcogen or halogen, and 1.8 and 2.05 Å for a hydride. A force constant is the Cartesian one between the bond's two atoms, along the bond, and not a valence one.", "intensities": "An intensity is the usual double-harmonic one, per mole of cells, for only the named directions of the field. The normal one is from the slope of the whole cell's dipole, so it includes the slab's screening, and is that for a field in the vacuum. That slope is found from the forces in fields of ±0.1 V/Å in PBEsol, and otherwise from the displacements. The in-plane one sums both directions, from PBEsol's Born charges by perturbation theory, with no dipole correction. These are rough on so few k-points, and what their sum misses zero by is taken off the slab's own heavy atoms. ", "anharmonicity": "“With anharmonicity” is an estimate for stretches of H, which takes each bond as a Morse oscillator whose exponent is from DFT's forces at ±0.06 Å, with one exponent for all of a carbon's H. It's rough for hydrogen-bonded groups."}, "known_errors": ["Against 27 measured bands of groups on oxides and nitrides, mostly as powders or films, r²SCAN+rVV10's wavenumbers (with anharmonicity for stretches of H, and otherwise harmonic) are a median 1.5% off, or 27 cm⁻¹, with 11 too high. 25 are within 6%, and the worst is 9% off. Of 24 differences of 20 cm⁻¹ or more between like bands, 19 have the right sign, and their median error is 60%. 2 more measured bands couldn't be matched with a calculated one. 1 hadn't finished, and couldn't turn the verdict. That missed our marks, which were a median of 2.5%, nine in ten within 6%, four signs in five, and differences to 50%.", "Intensities weren't checked on surfaces. In 21 measured bands of 8 small gases, r²SCAN+rVV10's are a median 18% off, and lie between 0.7 and 1.6 times the measured ones, which are themselves unsure by 10 to 20%.", "The former's intensities of over 10 km/mol changed by a median of under 1% (at most 87%).", "The former's intensities of over 10 km/mol changed by a median 3% (at most 25%).", "Wavenumbers are unscaled, and are for this one structure at rest, with its periodic images moving in phase. Overtones, Fermi resonances, line widths, temperature, other conformers and sites, and coupling to groups that are held are all left out."], "before_the_step": {"moving_atoms": "Si₇N₇H₁₄", "modes_given": "35 of 84", "bands": [{"assignment": "antisymmetric N–H stretch of weakly hydrogen-bonded NH₂ on Si", "modes": 7, "harmonic_per_cm": {"r²SCAN+rVV10": 3591, "rev-vdW-DF2": 3484, "PBEsol": 3501, "HSE06-D3(BJ)": 3640}, "range_per_cm": [3574, 3609], "with_anharmonicity_per_cm": 3434, "harmonic_with_D_per_cm": 2641, "bond_Å": {"r²SCAN+rVV10": 1.011, "rev-vdW-DF2": 1.02, "PBEsol": 1.022, "HSE06-D3(BJ)": 1.009}, "force_constant_eV_per_Å2": 42.1}, {"assignment": "symmetric N–H stretch of weakly hydrogen-bonded NH₂ on Si", "at": "N110 N111 N112", "modes": 3, "harmonic_per_cm": {"r²SCAN+rVV10": 3460, "rev-vdW-DF2": 3341, "PBEsol": 3285, "HSE06-D3(BJ)": 3509}, "with_anharmonicity_per_cm": 3296, "harmonic_with_D_per_cm": 2508, "normal_intensity_km_per_mol": {"r²SCAN+rVV10": 1.3, "rev-vdW-DF2": 0.2, "PBEsol": 0.6, "HSE06-D3(BJ)": 2.8}, "bond_Å": {"r²SCAN+rVV10": 1.015, "rev-vdW-DF2": 1.026, "PBEsol": 1.032, "HSE06-D3(BJ)": 1.013}, "force_constant_eV_per_Å2": 40.7, "hydrogen_bond": "2.47 Å from H to N"}, {"assignment": "symmetric N–H stretch of weakly hydrogen-bonded NH₂ on Si", "at": "N97 N98 N99 N100", "modes": 4, "harmonic_per_cm": {"r²SCAN+rVV10": 3421, "rev-vdW-DF2": 3306, "PBEsol": 3250, "HSE06-D3(BJ)": 3477}, "with_anharmonicity_per_cm": 3252, "harmonic_with_D_per_cm": 2484, "bond_Å": {"r²SCAN+rVV10": 1.018, "rev-vdW-DF2": 1.028, "PBEsol": 1.033, "HSE06-D3(BJ)": 1.015}, "force_constant_eV_per_Å2": 40.0, "hydrogen_bond": "2.44 Å from H to N"}, {"assignment": "scissor of NH₂ on Si", "modes": 7, "harmonic_per_cm": {"r²SCAN+rVV10": 1581, "rev-vdW-DF2": 1537, "PBEsol": 1520, "HSE06-D3(BJ)": 1587}, "range_per_cm": [1562, 1597], "by_field_per_cm": {"normal": 1583, "in_plane": 1577}, "harmonic_with_D_per_cm": 1183}, {"assignment": "rock of NH₂ on Si", "share_percent": 75, "mixed_with": "motion of the slab's own bonds (17%)", "modes": 7, "harmonic_per_cm": {"r²SCAN+rVV10": 918, "rev-vdW-DF2": 907, "PBEsol": 915, "HSE06-D3(BJ)": 925}, "range_per_cm": [913, 923], "harmonic_with_D_per_cm": 768}, {"assignment": "Si–N stretch of NH₂ on Si", "mixed_with": "motion of the slab's own bonds (16%)", "modes": 7, "harmonic_per_cm": {"r²SCAN+rVV10": 900, "rev-vdW-DF2": 873, "PBEsol": 878, "HSE06-D3(BJ)": 907}, "range_per_cm": [871, 906], "by_field_per_cm": {"normal": 906, "in_plane": 895}, "harmonic_with_D_per_cm": 857, "bond_Å": {"r²SCAN+rVV10": 1.707, "rev-vdW-DF2": 1.719, "PBEsol": 1.717, "HSE06-D3(BJ)": 1.705}, "force_constant_eV_per_Å2": 22.5}], "strongest_left_out_for_their_coupling": ["wag of NH₂ on Si", "torsion of NH₂ on Si"]}, "after_the_step": {"moving_atoms": "HfSi₇N₇H₁₃Cl₃", "modes_given": "36 of 93", "bands": [{"assignment": "antisymmetric N–H stretch of weakly hydrogen-bonded NH₂ on Si", "at": "N97 N100", "modes": 2, "harmonic_per_cm": {"r²SCAN+rVV10": 3584, "rev-vdW-DF2": 3475, "PBEsol": 3498, "HSE06-D3(BJ)": 3633}, "range_per_cm": [3574, 3593], "with_anharmonicity_per_cm": 3426, "harmonic_with_D_per_cm": 2638, "bond_Å": {"r²SCAN+rVV10": 1.012, "rev-vdW-DF2": 1.022, "PBEsol": 1.022, "HSE06-D3(BJ)": 1.01}, "force_constant_eV_per_Å2": 41.9}, {"assignment": "antisymmetric N–H stretch of NH₂ on Si", "at": "N98 N110", "modes": 2, "harmonic_per_cm": {"r²SCAN+rVV10": 3561, "rev-vdW-DF2": 3452, "PBEsol": 3476, "HSE06-D3(BJ)": 3609}, "range_per_cm": [3558, 3567], "with_anharmonicity_per_cm": 3404, "harmonic_with_D_per_cm": 2622, "bond_Å": {"r²SCAN+rVV10": 1.014, "rev-vdW-DF2": 1.024, "PBEsol": 1.024, "HSE06-D3(BJ)": 1.012}, "force_constant_eV_per_Å2": 41.1}, {"assignment": "free N–H stretch of weakly hydrogen-bonded NH₂ on Hf and Si", "at": "N112", "modes": 1, "harmonic_per_cm": {"r²SCAN+rVV10": 3520, "rev-vdW-DF2": 3410, "PBEsol": 3429, "HSE06-D3(BJ)": 3561}, "with_anharmonicity_per_cm": 3364, "harmonic_with_D_per_cm": 2584, "bond_Å": {"r²SCAN+rVV10": 1.015, "rev-vdW-DF2": 1.025, "PBEsol": 1.026, "HSE06-D3(BJ)": 1.014}, "force_constant_eV_per_Å2": 40.7}, {"assignment": "symmetric N–H stretch of NH₂ on Si", "at": "N98 N110", "modes": 2, "harmonic_per_cm": {"r²SCAN+rVV10": 3479, "rev-vdW-DF2": 3374, "PBEsol": 3389, "HSE06-D3(BJ)": 3526}, "range_per_cm": [3475, 3488], "with_anharmonicity_per_cm": 3321, "harmonic_with_D_per_cm": 2518, "bond_Å": {"r²SCAN+rVV10": 1.014, "rev-vdW-DF2": 1.024, "PBEsol": 1.025, "HSE06-D3(BJ)": 1.012}, "force_constant_eV_per_Å2": 41.0}, {"assignment": "antisymmetric N–H stretch of weakly hydrogen-bonded NH₂ on Hf and Si", "at": "N111", "modes": 1, "harmonic_per_cm": {"r²SCAN+rVV10": 3478, "rev-vdW-DF2": 3371, "PBEsol": 3390, "HSE06-D3(BJ)": 3527}, "with_anharmonicity_per_cm": 3322, "harmonic_with_D_per_cm": 2553, "bond_Å": {"r²SCAN+rVV10": 1.02, "rev-vdW-DF2": 1.029, "PBEsol": 1.03, "HSE06-D3(BJ)": 1.017}, "force_constant_eV_per_Å2": 39.3}, {"assignment": "symmetric N–H stretch of weakly hydrogen-bonded NH₂ on Si", "at": "N97 N100", "modes": 2, "harmonic_per_cm": {"r²SCAN+rVV10": 3467, "rev-vdW-DF2": 3354, "PBEsol": 3332, "HSE06-D3(BJ)": 3519}, "with_anharmonicity_per_cm": 3303, "harmonic_with_D_per_cm": 2513, "bond_Å": {"r²SCAN+rVV10": 1.015, "rev-vdW-DF2": 1.025, "PBEsol": 1.028, "HSE06-D3(BJ)": 1.012}, "force_constant_eV_per_Å2": 41.0, "hydrogen_bond": "2.53 Å from H to N"}, {"assignment": "N–H stretch of NH on Hf and Si", "at": "N99", "modes": 1, "harmonic_per_cm": {"r²SCAN+rVV10": 3396, "rev-vdW-DF2": 3298, "PBEsol": 3325, "HSE06-D3(BJ)": 3447}, "with_anharmonicity_per_cm": 3239, "harmonic_with_D_per_cm": 2478, "normal_intensity_km_per_mol": {"r²SCAN+rVV10": 0.5, "rev-vdW-DF2": 0.4, "PBEsol": 0.4, "HSE06-D3(BJ)": 0.9}, "bond_Å": {"r²SCAN+rVV10": 1.025, "rev-vdW-DF2": 1.035, "PBEsol": 1.035, "HSE06-D3(BJ)": 1.023}, "force_constant_eV_per_Å2": 38.1}, {"assignment": "N–H stretch of weakly hydrogen-bonded NH₂ on Hf and Si", "at": "N112", "modes": 1, "harmonic_per_cm": {"r²SCAN+rVV10": 3381, "rev-vdW-DF2": 3267, "PBEsol": 3263, "HSE06-D3(BJ)": 3430}, "with_anharmonicity_per_cm": 3215, "harmonic_with_D_per_cm": 2456, "normal_intensity_km_per_mol": {"r²SCAN+rVV10": 0.0, "rev-vdW-DF2": 0.1, "PBEsol": 0.2, "HSE06-D3(BJ)": 0.0}, "bond_Å": {"r²SCAN+rVV10": 1.023, "rev-vdW-DF2": 1.034, "PBEsol": 1.036, "HSE06-D3(BJ)": 1.021}, "force_constant_eV_per_Å2": 38.2, "hydrogen_bond": "2.52 Å from H to N"}, {"assignment": "symmetric N–H stretch of weakly hydrogen-bonded NH₂ on Hf and Si", "at": "N111", "modes": 1, "harmonic_per_cm": {"r²SCAN+rVV10": 3372, "rev-vdW-DF2": 3256, "PBEsol": 3259, "HSE06-D3(BJ)": 3427}, "with_anharmonicity_per_cm": 3209, "harmonic_with_D_per_cm": 2446, "normal_intensity_km_per_mol": {"r²SCAN+rVV10": 1.1, "rev-vdW-DF2": 0.3, "PBEsol": 0.6, "HSE06-D3(BJ)": 2.0}, "bond_Å": {"r²SCAN+rVV10": 1.024, "rev-vdW-DF2": 1.035, "PBEsol": 1.036, "HSE06-D3(BJ)": 1.021}, "force_constant_eV_per_Å2": 37.8, "hydrogen_bond": "2.53 Å from H to N"}, {"assignment": "scissor of NH₂ on Si", "at": "N97 N98 N100 N110", "modes": 4, "harmonic_per_cm": {"r²SCAN+rVV10": 1586, "rev-vdW-DF2": 1543, "PBEsol": 1521, "HSE06-D3(BJ)": 1593}, "range_per_cm": [1574, 1591], "by_field_per_cm": {"normal": 1587, "in_plane": 1580}, "harmonic_with_D_per_cm": 1186}, {"assignment": "scissor of NH₂ on Hf and Si", "at": "N111 N112", "mixed_with": "scissor of NH₂ on Si (15%)", "modes": 2, "harmonic_per_cm": {"r²SCAN+rVV10": 1567, "rev-vdW-DF2": 1525, "PBEsol": 1497, "HSE06-D3(BJ)": 1574}, "range_per_cm": [1564, 1568], "harmonic_with_D_per_cm": 1163}, {"assignment": "bend of NH on Hf and Si", "at": "N99", "share_percent": 78, "modes": 1, "harmonic_per_cm": {"r²SCAN+rVV10": 1122, "rev-vdW-DF2": 1091, "PBEsol": 1075, "HSE06-D3(BJ)": 1137}}, {"assignment": "twist of NH₂ on Hf and Si", "at": "N111", "share_percent": 75, "modes": 1, "harmonic_per_cm": {"r²SCAN+rVV10": 1022, "rev-vdW-DF2": 1005, "PBEsol": 982, "HSE06-D3(BJ)": 1032}, "harmonic_with_D_per_cm": 796}, {"assignment": "twist of NH₂ on Hf and Si", "at": "N112", "share_percent": 54, "mixed_with": "wag of NH₂ on Hf and Si (19%)", "modes": 1, "harmonic_per_cm": {"r²SCAN+rVV10": 980, "rev-vdW-DF2": 963, "PBEsol": 949, "HSE06-D3(BJ)": 992}}, {"assignment": "wag of NH₂ on Hf and Si", "at": "N111", "share_percent": 78, "modes": 1, "harmonic_per_cm": {"r²SCAN+rVV10": 967, "rev-vdW-DF2": 949, "PBEsol": 930, "HSE06-D3(BJ)": 979}}, {"assignment": "Si–N stretch of NH on Hf and Si", "at": "N99", "share_percent": 41, "mixed_with": "motion of the slab's own bonds (22%)", "modes": 1, "harmonic_per_cm": {"r²SCAN+rVV10": 941, "rev-vdW-DF2": 918, "PBEsol": 921, "HSE06-D3(BJ)": 951}, "bond_Å": {"r²SCAN+rVV10": 1.696, "rev-vdW-DF2": 1.705, "PBEsol": 1.7, "HSE06-D3(BJ)": 1.692}, "force_constant_eV_per_Å2": 21.0}, {"assignment": "wag of NH₂ on Hf and Si", "at": "N112", "share_percent": 35, "mixed_with": "rock of NH₂ on Si (23%); Si–N stretch of NH₂ on Si (18%)", "modes": 1, "harmonic_per_cm": {"r²SCAN+rVV10": 899, "rev-vdW-DF2": 884, "PBEsol": 870, "HSE06-D3(BJ)": 912}}, {"assignment": "rock of NH₂ on Si", "at": "N97 N98 N100 N110", "share_percent": 61, "mixed_with": "motion of the slab's own bonds (18%); Si–N stretch of NH₂ on Si (13%)", "modes": 4, "harmonic_per_cm": {"r²SCAN+rVV10": 899, "rev-vdW-DF2": 884, "PBEsol": 884, "HSE06-D3(BJ)": 906}, "range_per_cm": [891, 925], "by_field_per_cm": {"normal": 892, "in_plane": 899}}, {"assignment": "Si–N stretch of NH₂ on Si", "at": "N97 N98 N100 N110", "share_percent": 67, "mixed_with": "motion of the slab's own bonds (19%)", "modes": 4, "harmonic_per_cm": {"r²SCAN+rVV10": 884, "rev-vdW-DF2": 855, "PBEsol": 860, "HSE06-D3(BJ)": 889}, "range_per_cm": [869, 904], "by_field_per_cm": {"normal": 895, "in_plane": 882}, "harmonic_with_D_per_cm": 842, "bond_Å": {"r²SCAN+rVV10": 1.706, "rev-vdW-DF2": 1.719, "PBEsol": 1.715, "HSE06-D3(BJ)": 1.704}, "force_constant_eV_per_Å2": 22.7}, {"assignment": "Si–N stretch of NH₂ on Hf and Si", "at": "N111 N112", "modes": 2, "harmonic_per_cm": {"r²SCAN+rVV10": 832, "rev-vdW-DF2": 805, "PBEsol": 813, "HSE06-D3(BJ)": 836}, "range_per_cm": [824, 842], "harmonic_with_D_per_cm": 814, "bond_Å": {"r²SCAN+rVV10": 1.74, "rev-vdW-DF2": 1.752, "PBEsol": 1.748, "HSE06-D3(BJ)": 1.74}, "force_constant_eV_per_Å2": 18.2}, {"assignment": "antisymmetric Hf–Cl stretch of Cl on Hf", "at": "Cl122 Cl124 Cl125", "share_percent": 74, "mixed_with": "symmetric Hf–N stretch of NH₂ on Hf and Si (21%)", "coupling_percent": 24, "modes": 1, "harmonic_per_cm": {"r²SCAN+rVV10": 315, "rev-vdW-DF2": 306, "PBEsol": 309, "HSE06-D3(BJ)": 315}, "harmonic_with_D_per_cm": 314, "bond_Å": {"r²SCAN+rVV10": 2.415, "rev-vdW-DF2": 2.42, "PBEsol": 2.406, "HSE06-D3(BJ)": 2.409}, "force_constant_eV_per_Å2": 8.7}], "strongest_left_out_for_their_coupling": ["wag of NH₂ on Si", "bend of NH on Hf and Si", "torsion of NH₂ on Si", "rock of NH₂ on Hf and Si", "Hf–N stretch of NH₂ on Hf and Si", "Hf–N stretch of NH on Hf and Si"]}, "difference_spectrum": {"about": "r²SCAN+rVV10's harmonic spectrum of the moving groups alone, after the step less before, for a field along the normal, with Gaussian lines 20 cm⁻¹ wide at half height. These are its largest peaks above 1070 cm⁻¹ that come from the bands given, each as the km/mol of one line of the same height. A band that only shifts makes a loss beside a gain, though one of the two can be too low or too weak to be listed. Gases aren't included. Nor are any groups that were held, whose intensities can change by as much or more, as an adsorbate screens or turns them.", "peaks": [{"per_cm": 3610, "mostly": "antisymmetric N–H stretch of weakly hydrogen-bonded NH₂ on Si"}, {"per_cm": 3591, "mostly": "antisymmetric N–H stretch of weakly hydrogen-bonded NH₂ on Si"}, {"per_cm": 3575, "mostly": "antisymmetric N–H stretch of weakly hydrogen-bonded NH₂ on Si"}, {"per_cm": 3556, "mostly": "antisymmetric N–H stretch of NH₂ on Si"}, {"per_cm": 3520, "mostly": "free N–H stretch of weakly hydrogen-bonded NH₂ on Hf and Si"}, {"per_cm": 3476, "mostly": "antisymmetric N–H stretch of weakly hydrogen-bonded NH₂ on Hf and Si"}, {"per_cm": 3421, "mostly": "symmetric N–H stretch of weakly hydrogen-bonded NH₂ on Si"}, {"per_cm": 3372, "gain": 1.1, "mostly": "symmetric N–H stretch of weakly hydrogen-bonded NH₂ on Hf and Si"}, {"per_cm": 1602, "mostly": "scissor of NH₂ on Si"}, {"per_cm": 1583, "mostly": "scissor of NH₂ on Si"}, {"per_cm": 1561, "mostly": "scissor of NH₂ on Si"}, {"per_cm": 1122, "mostly": "bend of NH on Hf and Si"}], "held_groups": "By PBEsol's forces in fields of ±0.1 V/Å, and with each bond as a local mode, the held bonds' stretches' summed normal intensity goes from 9 to 11 km/mol for 2 N–H."}, "run_times": ["r²SCAN+rVV10 relaxation in VASP, after a rough warm-up in PBEsol, 2 runs (120 to 123 atoms): 544 to 840 s each on 32 vCPUs (AMD EPYC, Intel Xeon).", "r²SCAN+rVV10 force constants and dipole derivatives by finite differences in VASP, after a rough warm-up in PBEsol, 16 runs (120 to 123 atoms): 1,317 to 6,679 s each on 32 vCPUs (AMD EPYC, Intel Xeon).", "rev-vdW-DF2 relaxation in VASP, after a rough warm-up in PBEsol, 2 runs (120 to 123 atoms): 842 to 1,433 s each on 16 vCPUs (AMD EPYC, Intel Xeon).", "rev-vdW-DF2 force constants and dipole derivatives by finite differences in VASP, after a rough warm-up in PBEsol, 14 runs (120 to 123 atoms): 1,147 to 8,214 s each on 16 vCPUs (AMD EPYC, Intel Xeon).", "PBEsol relaxation in VASP, after a rough warm-up in PBEsol, 2 runs (120 to 123 atoms): 527 to 618 s each on 16 vCPUs (AMD EPYC).", "PBEsol force constants and dipole derivatives by finite differences in VASP, after a rough warm-up in PBEsol, 14 runs (120 to 123 atoms): 403 to 4,177 s each on 16 vCPUs (AMD EPYC, Intel Xeon).", "PBEsol Born charges by perturbation theory in VASP, after a rough warm-up in PBEsol, 2 runs (120 to 123 atoms): 2,310 to 3,342 s each on 16 vCPUs (AMD EPYC).", "PBEsol forces in two fields along the normal in VASP, after a rough warm-up in PBEsol, 2 runs (120 to 123 atoms): 333 to 519 s each on 16 vCPUs (AMD EPYC).", "HSE06-D3(BJ) relaxation in VASP, after a rough warm-up in PBEsol, 2 runs (120 to 123 atoms): 2,739 to 6,416 s each on 32 vCPUs (AMD EPYC).", "HSE06-D3(BJ) force constants and dipole derivatives by finite differences in VASP, after a rough warm-up in PBEsol, 26 runs (120 to 123 atoms): 3,314 to 14,139 s each on 32 vCPUs (AMD EPYC, Intel Xeon)."]}